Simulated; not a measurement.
{"formula": "Sc4Co3Ni", "space_group": "P4/mmm", "property": "magnetic ground state among collinear orders", "method": {"name": "r²SCAN", "program": "dft", "known_error": "On metals of V to Ni other than oxides and halides in our tests, it told rightly whether a magnet has a net moment or is an antiferromagnet in 82 of 96, made strong magnets' net moments 14% too large on average, and gave moments to 13 of 22 that have no magnetic order. Its competing phases and elements may have used one too. Put on one zero, their energies agreed within 0.13 meV per atom in nine of ten, but about one magnetic run in fifty ended in another state."}, "notes": ["The moments are spins alone, and a site's is that within a sphere whose radius is about 0.4 of its atom's shortest bond.", "A label such as Co1 counts that element's sites, in the structure's order.", "The polarisation is averaged over about 0.1 eV.", "Moments that are too large can reverse the polarisation's sign, as they do in iron.", "In our tests r²SCAN made most magnetic metals' net moments too large, a few by over half. A weak moment can be several times too large, and even a large one may not be real."], "caution": "Some of these results are doubtful; see the notes after them.", "structure": {"cell": {"a": 4.453, "c": 6.304}, "sites": [["Sc", "4i", 0, 0.5, 0.2468], ["Co", "1a", 0, 0, 0], ["Co", "1b", 0, 0, 0.5], ["Co", "1c", 0.5, 0.5, 0], ["Ni", "1d", 0.5, 0.5, 0.5]], "relaxed_in": "r²SCAN", "starting_structure": "a calculated one from the Alexandria database"}, "values": {"magnetic_order": "ferromagnetic", "kind_of_order_is_decided_in_this_method": true, "net_moment_μB_per_formula_unit": 1.38, "magnetisation_T": 0.13, "site_moments_μB": {"Sc": -0.3, "Co1": 1.21, "Co2": 1.28, "Co3": 1.23, "Ni": 0.48}, "spin_polarisation_at_fermi_level_percent": 48, "list_of_orders": [{"order": "parallel spins", "energy_meV_per_magnetic_atom": 0}, {"order": "spins opposed in half of the Co1–Co3 pairs at 3.15 Å and none of the Co1–Co2 pairs at 3.15 Å (0.2 μB on Ni)", "energy_meV_per_magnetic_atom": 32}, {"order": "spins opposed in none of the Co1–Co3 pairs at 3.15 Å and all of the Co1–Co2 pairs at 3.15 Å (0.2 μB on Ni)", "energy_meV_per_magnetic_atom": 37}, {"order": "spins opposed in all of the Co1–Co3 pairs at 3.15 Å and none of the Co1–Co2 pairs at 3.15 Å (0.2 μB on Ni)", "energy_meV_per_magnetic_atom": 90}]}, "ground_state": {"method": "r²SCAN", "program": "dft", "energy_above_hull_meV_per_atom": 0}, "notes_on_the_results": {"notes": ["By their coarse meshes of k-points, the list's energies can be several meV off.", "The opposed moments on Sc are too small to count in the order's name, and over 0.5 μB they would make it ferrimagnetic.", "This is the lowest state found from 24 collinear starts. The list's distances and energies, per Co, are from rougher runs with fewer k-points, on the structure relaxed from parallel spins. With the two compared states relaxed and with the full k-points, the best other state lies 26 meV per Co higher. The list leaves out further states, from +58 up."]}}